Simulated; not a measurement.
{"formula": "Fr2LaInCl6", "space_group": "Fm-3m", "property": "relaxed structure and formation energy", "method": {"name": "r²SCAN+rVV10", "program": "dft", "known_error": "On compounds with a large volume per atom in our tests, it missed measured formation enthalpies by 0.06 eV per atom and volumes by 1.7% on average."}, "notes": ["A learned potential took the relaxation's first steps, and DFT finished it. No distortion of lower symmetry was looked for, except any that an order of spins or orbitals brings, so the crystal may be unstable against one.", "The values with spin–orbit coupling rest on a further run, with no atom moved. All the others leave it out.", "The hull is built from a list of measured and predicted phases of these elements, in the same method. Most of those were relaxed by a learned potential and then loosely by DFT, which in a few left the potential's cell as it was.", "Our list of phases has no other structure of this formula, so none was compared.", "Nearly all the compounds of Fr from which the hull is built are copies of like elements' compounds, so a missing competing phase is likelier than usual.", "Francium has no stable isotope, so this crystal is radioactive.", "The gap of a halide in r²SCAN+rVV10 is typically 25 to 35% too narrow, by our tests."], "structure": {"cell": {"a": 11.496}, "sites": [["Fr", "8c", 0.25, 0.25, 0.25], ["La", "4a", 0, 0, 0], ["In", "4b", 0.5, 0.5, 0.5], ["Cl", "24e", 0.24, 0, 0]], "relaxed_in": "r²SCAN+rVV10", "before_relaxation": {"source": "a guess, made by putting other elements into a known structure and scaling its cell", "space_group": "Fm-3m", "cell": {"a": 11.655}, "sites": [["Fr", "8c", 0.25, 0.25, 0.25], ["La", "4a", 0, 0, 0], ["In", "4b", 0.5, 0.5, 0.5], ["Cl", "24e", 0.2313, 0, 0]]}}, "values": {"formation_energy_eV_per_atom": -2.218, "energy_above_hull_meV_per_atom": 78, "band_gap_eV": 3.15, "gap_is_direct": false, "least_direct_gap_eV": 3.17, "density_g_per_cm3": 3.99, "volume_Å3_per_atom": 37.98, "magnetic_order": "none", "formation_energy_with_spin_orbit_eV_per_atom": -2.216, "band_gap_with_spin_orbit_eV": 3.1, "least_direct_gap_with_spin_orbit_eV": 3.1, "dimensions_of_bonding": 3, "is_polar": false, "nearest_neighbours_Å": {"La–Cl": 2.76, "In–Cl": 2.99, "Fr–Cl": 4.07}, "neighbours": {"Fr": "12 Cl at 4.07 Å [FrCl₁₂ cuboctahedron]", "La": "6 Cl at 2.76 Å [LaCl₆ octahedron]", "In": "6 Cl at 2.99 Å [InCl₆ octahedron]", "Cl": "1 La at 2.76 Å, 1 In at 2.99 Å and 4 Fr at 4.07 Å"}, "lowest_mixture_of_other_formulas": [{"formula": "Fr2LaCl5", "space_group": "Pnma", "share_of_atoms": 0.6, "formation_energy_eV_per_atom": -2.603, "structure_is_by_analogy": true}, {"formula": "Fr3In2Cl9", "space_group": "R-3c", "share_of_atoms": 0.233, "formation_energy_eV_per_atom": -1.916, "structure_is_by_analogy": true}, {"formula": "LaCl3", "space_group": "P6_3/m", "share_of_atoms": 0.1, "formation_energy_eV_per_atom": -2.871, "structure_is_from": "the Materials Project"}, {"formula": "In", "share_of_atoms": 0.067}], "energy_above_that_mixture_meV_per_atom": 78}, "notes_on_the_results": {"notes": ["Through its 6 Cl, La shares corners with 6 In. Through its 6 Cl, In shares corners with 6 La. That count leaves out Fr.", "The formation energy is relative to bcc Fr (a calculated form, as the solid has never been made), double hcp La, fcc In and Cl₂ molecules.", "No moments survive from a start with parallel spins.", "The band gap is indirect, from L to Γ. The least direct gap lies at L."]}, "run_times": {"relaxation_and_ground_state": ["The learned potential PET-MAD, first guess at the structure, which DFT may not use (10 atoms): 13 s on 4 vCPUs (AMD EPYC).", "r²SCAN+rVV10 single point, 2 runs (10 atoms): 22 s (16 k-points) and 63 s (3×3×3 k-mesh, spin-polarised) on 4 vCPUs (Intel Xeon).", "r²SCAN+rVV10 relaxation (10 atoms, 3×3×3 k-mesh, 5 steps): 2.1 min on 4 vCPUs (Intel Xeon).", "r²SCAN+rVV10 relaxation (10 atoms, 5×5×5 k-mesh, 2 steps): 23 s on 16 vCPUs (Intel Xeon).", "r²SCAN+rVV10 single point with band energies, 2 runs (10 atoms, 3×3×3 k-mesh): 30 s (bands at 13 k-points) and 55 s (bands at 22 k-points) on 4 vCPUs (Intel Xeon).", "r²SCAN+rVV10+SOC single point with band energies (10 atoms, 16 k-points, bands at 9 k-points): 39 s on 16 vCPUs (Intel Xeon).", "Together these used 37 vCPU-minutes."]}}